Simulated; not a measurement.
{"guest": "Br", "face": "Mo(100)", "about": "Br in place of Mo, from the face inwards. That bears on whether it gathers at the face of a growing film of Mo, or is buried in it.", "method": "Plane-wave PAW DFT in VASP 6.6.1, with its usual datasets at 450 eV. rev-vdW-DF2 made the structures, from the proposals of the learned potential PET-MAD. RPBE, BEEF-vdW and r²SCAN+rVV10 are single points on those, with all lengths scaled to each one's own lattice. The face is an ideal one, in a small cell with no other defect, and energies are electronic unless they say otherwise. The slab is Mo56, 9.3 Å thick with its lowest 16 atoms held, in a cell of 0.79 nm² by 22.9 Å. Its k-mesh is 3×3 for structures and 4×4 shifted for energies, which are extrapolated from a Gaussian smearing of 0.2 eV, and have a dipole correction. The slab's runs have no spin, and each state was tested for a magnet from one start in rev-vdW-DF2. Against rev-vdW-DF2's, lengths are +0.9% in RPBE, +0.6% in BEEF-vdW, +0.0% in r²SCAN+rVV10. The guest is counted from HBr less ½ H2, in the gas, and the atom that it replaces from solid Mo.", "search": "One Mo atom was replaced in each of 4 of its planes. At each site, PET-MAD relaxed 32 starts up to 1.5 Å off the site, and DFT the lowest one or two that stayed within 2.4 Å of it and left the other atoms on theirs. Any structure in which whole planes of the film had slid was set aside, even if lower, since these values are for the unfaulted film. The guest may be lower between the atoms, on top of the face, or where a neighbour has filled the site, none of which is sought here, and nor is any barrier.", "known_errors": ["Our check against measurements, mostly quoted ones, had only lone atoms in pure metals, with no halogen and only two on a lattice site. It added the interstitials' zero-point energies. For the deepest H's energy against the enthalpy of solution in the bulk, in 14 cases (H), rev-vdW-DF2 was off by a mean 0.11 eV (24% of their mean size), and by 21% in the changes between them, which met our mark. The first figure is 42% in RPBE, 52% in BEEF-vdW and 23% in r²SCAN+rVV10. For the face's state against the deepest, beside the enthalpy of segregation, in 15 cases (C, S, Si and H), rev-vdW-DF2 was off by a mean 0.29 eV (23% of their mean size), and by 56% in the changes between them, which missed our mark. The first figure is 25% in RPBE, 25% in BEEF-vdW and 30% in r²SCAN+rVV10. Those on a lattice site were off by 0.70 eV (50%) and 0.75 eV (79%), against measurements that we had marked beforehand as weak.", "In random samples, the differences between a case's states and tops moved by a mean 0.01 eV (1% of their mean size) and at most 0.10 eV, in 174 cases, with two more k-points each way in rev-vdW-DF2. Lone atoms' formation energies then moved by a mean 0.01 eV (1% of their mean size) and at most 0.14 eV, in 171 cases. The Bader charges' grid wasn't tested.", "Our DFT code, a second code with its own datasets, differed on the energies between states and tops by a mean 0.02 eV (1% of their mean size) and at most 0.14 eV, in 122 cases, and in r²SCAN+rVV10 by a mean 0.02 eV (1% of their mean size) and at most 0.15 eV, in 122 cases. It didn't repeat the formation energies.", "On lattice sites, a larger slab moved those differences in rev-vdW-DF2 by a mean 0.11 eV (13% of their mean size) and at most 0.53 eV, in 18 cases, and the formation energies by a mean 0.09 eV (5% of their mean size) and at most 0.59 eV, in 20 cases.", "Between the atoms, a larger slab moved those differences in rev-vdW-DF2 by a mean 0.08 eV (4% of their mean size) and at most 0.37 eV, in 9 cases, and the formation energies by a mean 0.05 eV (4% of their mean size) and at most 0.20 eV, in 9 cases.", "With three times the starts, on the same potential, 1 of 119 states and 1 of 15 tops were new or over 0.05 eV lower."], "sites": [{"site_under_the_outermost_atoms_Å": 0.0, "outcome": "No minimum was found with the guest on that site. DFT's starts ended 2 with the guest over 2.4 Å from the site."}, {"site_under_the_outermost_atoms_Å": 1.4, "outcome": "No minimum was found with the guest on that site. DFT's starts ended 1 with one of the film's atoms moved by over 1.5 Å and 1 with the guest over 2.4 Å from the site."}, {"site_under_the_outermost_atoms_Å": 3.0, "the_guest_lies": "in the site", "formation_energy_eV": {"rev-vdW-DF2": 3.12, "RPBE": 3.92, "BEEF-vdW": 3.56, "r²SCAN+rVV10": 3.72, "range": "0.80 eV, 22% of their mean size", "signs": "agree"}, "energy_over_that_at_4.6_Å_eV": {"rev-vdW-DF2": -0.74, "RPBE": -0.7, "BEEF-vdW": -0.71, "r²SCAN+rVV10": -0.71, "range": "0.04 eV, 6% of their mean size", "signs": "agree"}, "in_rev-vdW-DF2": {"move_off_the_site_Å": 0.23, "height_over_the_clean_face's_outermost_atoms_Å": -3.25, "nearest_neighbours_Å": {"Mo": [2.61, 2.64, 2.64, 2.66, 2.88, 2.88, 2.88, 2.94, 2.99]}, "bader_charge_e": -0.62, "largest_move_of_a_film_atom_Å": 0.37, "it_and_its_neighbours_Å": "Br 0.00 0.00 -3.25; Mo 0.00 2.23 -4.61; Mo -2.26 -0.03 -4.61; Mo 2.26 -0.03 -4.61; Mo 0.00 -2.28 -4.61; Mo 2.22 -0.02 -1.42; Mo -2.22 -0.02 -1.42; Mo 0.00 2.21 -1.40; Mo 0.00 -2.31 -1.43; Mo 0.00 -0.04 -6.24"}}, {"site_under_the_outermost_atoms_Å": 4.6, "the_guest_lies": "in the site", "formation_energy_eV": {"rev-vdW-DF2": 3.85, "RPBE": 4.61, "BEEF-vdW": 4.27, "r²SCAN+rVV10": 4.43, "range": "0.76 eV, 18% of their mean size", "signs": "agree"}, "in_rev-vdW-DF2": {"move_off_the_site_Å": 0.13, "height_over_the_clean_face's_outermost_atoms_Å": -4.47, "nearest_neighbours_Å": {"Mo": [2.65, 2.68, 2.68, 2.7, 2.81, 2.82, 2.82, 2.84, 3.12, 3.2, 3.2, 3.21, 3.21]}, "bader_charge_e": -0.62, "largest_move_of_a_film_atom_Å": 0.09, "it_and_its_neighbours_Å": "Br 0.00 0.00 -4.47; Mo -2.22 0.00 -3.02; Mo 0.01 -2.24 -3.01; Mo 0.01 2.25 -3.01; Mo 2.28 0.00 -3.01; Mo -2.23 0.00 -6.18; Mo 0.01 -2.24 -6.18; Mo 0.01 2.24 -6.18; Mo 2.26 0.00 -6.18; Mo 0.04 0.00 -1.35; Mo -2.25 -2.26 -4.60; Mo -2.25 2.26 -4.60; Mo 2.28 -2.26 -4.60; Mo 2.28 2.26 -4.60"}}], "run_times": ["rev-vdW-DF2 single points on a crystal at several volumes in VASP (1 atoms): 353 s on 16 vCPUs (AMD EPYC).", "RPBE single points on a crystal at several volumes in VASP (1 atoms): 25 s on 16 vCPUs (AMD EPYC).", "BEEF-vdW single points on a crystal at several volumes in VASP (1 atoms): 420 s on 16 vCPUs (AMD EPYC).", "r²SCAN+rVV10 single points on a crystal at several volumes in VASP (1 atoms): 94 s on 16 vCPUs (AMD EPYC).", "a search with the learned potential PET-MAD, 5 runs (56 atoms): 64 to 193 s each on 16 vCPUs (AMD EPYC).", "rev-vdW-DF2 relaxation of a slab in VASP, with the learned potential PET-MAD choosing the steps, 9 runs (56 atoms): 2,226 to 6,279 s each on 16 vCPUs (AMD EPYC, Intel Xeon).", "rev-vdW-DF2 single point on a slab in VASP, with Bader's charges by critic2, 3 runs (56 atoms): 608 to 1,481 s each on 16 vCPUs (AMD EPYC, Intel Xeon).", "RPBE, BEEF-vdW and r²SCAN+rVV10 single points on a slab in VASP, 3 runs (56 atoms): 3,835 to 4,359 s each on 16 vCPUs (AMD EPYC, Intel Xeon).", "rev-vdW-DF2 test for spin in VASP, 3 runs (56 atoms): 3,282 to 5,127 s each on 16 vCPUs (AMD EPYC).", "rev-vdW-DF2 relaxation of a molecule, and its single points in four functionals, in VASP, 2 runs (2 atoms): 132 to 145 s each on 16 vCPUs (AMD EPYC)."]}